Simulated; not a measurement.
{"material": "amorphous In₇₁Ga₁₆Zn₁₃ oxide", "nominal_atomic_percent": {"Ga": 6.57, "In": 29.16, "O": 58.93, "Zn": 5.34}, "how_its_cells_were_made": "The learned potential PET-MAD-S 1.6 cooled 6 melts of about 101 atoms (starting temperature 2900 to 3400 K) at 65 to 75 K/ps, with its pressure corrected to DFT's, to 45% of their starting temperature, and then to 300 K in a few ps. VASP, in r²SCAN+rVV10 without spin, then relaxed each glass's atoms and volume at 0 K. Springs kept the hot anions from pairing. So fast a quench leaves more disorder than a real glass has, and the composition may really crystallise or unmix.", "cell": "Number 4 of 6. One cell's values scatter about the glass's.", "atoms_in_the_cell": {"Ga": 7, "In": 29, "O": 59, "Zn": 5}, "structure": {"method": "A learned potential's quench, last relaxed in r²SCAN+rVV10 by our DFT code.", "cubic_cell_side_angstrom": 10.795, "positions_angstrom": {"Ga": [[5.86, 0.05, 7.08], [1.29, 1.24, 7.8], [10.15, 3.25, 8.99], [9.04, 1.99, 3.18], [4.06, 0.57, 9.52], [0.38, 6.15, 9.79], [0.06, 0.47, 0.46]], "In": [[0.47, 7.01, 2.08], [1.45, 4.72, 6.76], [0.2, 9.1, 8.4], [8.49, 8.52, 3.41], [5.87, 2.88, 1.28], [8.59, 3.19, 6.12], [3.33, 0.95, 1.99], [6.31, 0.68, 3.88], [5.05, 5.22, 7.49], [0.33, 3.45, 1.23], [6.03, 8.04, 5.71], [0.35, 8.0, 5.14], [3.01, 7.68, 7.75], [3.1, 7.03, 4.4], [6.05, 8.08, 8.99], [3.18, 10.2, 5.2], [3.96, 2.55, 6.23], [6.88, 2.45, 9.03], [2.78, 8.75, 0.17], [8.16, 5.05, 1.34], [6.29, 10.4, 0.63], [9.12, 6.52, 7.44], [8.83, 8.21, 0.22], [6.08, 5.06, 4.12], [10.18, 4.85, 4.18], [5.01, 6.05, 0.55], [9.02, 10.51, 5.96], [2.94, 3.95, 3.09], [2.8, 3.43, 9.92]], "O": [[3.34, 3.95, 7.83], [9.99, 4.94, 6.35], [6.95, 6.61, 10.56], [1.37, 6.11, 5.2], [5.08, 10.48, 2.41], [4.49, 4.16, 0.03], [9.38, 3.69, 2.33], [8.15, 1.42, 4.89], [4.1, 5.6, 3.33], [1.0, 4.95, 2.66], [4.24, 6.7, 6.26], [9.53, 5.0, 9.07], [5.12, 1.39, 8.17], [1.64, 8.24, 3.35], [4.57, 2.48, 3.0], [1.78, 10.49, 0.99], [4.63, 1.4, 0.28], [7.4, 3.66, 10.73], [5.36, 3.96, 5.74], [1.45, 7.14, 0.23], [7.33, 1.63, 2.35], [4.47, 6.71, 9.08], [2.37, 3.44, 5.08], [4.23, 7.75, 1.32], [2.28, 2.75, 1.4], [9.91, 7.51, 9.25], [6.65, 7.11, 3.94], [4.63, 9.7, 10.1], [7.23, 8.84, 1.76], [8.77, 2.39, 8.03], [10.33, 2.69, 4.6], [10.4, 1.05, 2.19], [10.12, 9.76, 4.38], [10.52, 2.13, 10.44], [9.78, 8.38, 6.71], [2.42, 1.39, 9.29], [5.12, 9.18, 7.32], [10.67, 0.14, 7.43], [0.99, 4.42, 10.24], [10.07, 10.11, 10.1], [8.01, 4.4, 4.55], [0.69, 2.98, 7.73], [9.8, 6.89, 3.82], [7.46, 9.24, 9.85], [6.27, 4.9, 2.04], [7.04, 6.99, 7.35], [4.4, 8.71, 4.42], [7.62, 0.01, 7.44], [2.13, 0.46, 3.71], [2.19, 9.18, 8.97], [9.69, 6.24, 0.82], [2.06, 8.75, 6.18], [5.01, 0.7, 5.53], [6.75, 4.24, 8.03], [10.04, 8.82, 1.84], [7.33, 1.0, 10.35], [1.35, 6.36, 8.13], [2.43, 1.05, 6.38], [7.26, 9.64, 4.83]], "Zn": [[1.23, 1.84, 4.76], [8.52, 0.03, 9.17], [0.6, 10.1, 2.87], [7.61, 5.2, 9.45], [5.43, 8.43, 2.71]]}}, "density": {"method": "The volume that VASP's r²SCAN+rVV10 gave after the learned potential's quench.", "known_error": "It was 4% from the measured density (root mean square) in 45 oxide glasses and dense films.", "g_per_cm3": 6.72}, "thermal_conductivity": {"method": "Calculated by the harmonic theory of Allen and Feldman, in r²SCAN+rVV10 without spin, by our plane-wave PAW DFT code. That relaxed the cell's atoms again at its volume, to 0.003 eV/Å, and found its force constants by perturbation theory, at 500 eV and Γ. They were interpolated to 4×4×4 wavevectors, with the long-ranged forces of the Born charges. A mode's diffusivity sums its couplings to the others by the heat flux, and we gave that sum's delta function a Gaussian's standard deviation of 1 meV, which is four spacings of the lower half of the modes. The modes have Bose–Einstein statistics, and the structure is frozen at every temperature. Anharmonicity, the long free paths of sound waves, any electrons' heat and a film's interfaces are left out.", "known_error": "It usually reads low, and it failed its check on films. For about 55 bulk oxide glasses at room temperature, it gave a median 0.8 of the measured value, and 0.65 to 1.1 for eight in ten. About a quarter of those were measured as diffusivities, which we multiplied by our own heat capacities. For 19 oxide and nitride films the median was 0.8 too, but that range was 0.5 to 1.6, and it predicted the changes between one laboratory's films no better than assuming none. In–Zn and In–Ga–Zn oxides read 0.45 to 0.75, and no oxide of Hf or Zr could be checked. Other temperatures are nearly unchecked, and the cold values can be much lower still, as Si₃N₄'s was at 100 K.", "at_300_k_w_per_m_k": 0.84, "along_x_y_and_z_at_300_k_w_per_m_k": [0.834, 0.806, 0.879], "by_temperature_w_per_m_k": {"100 K": 0.479, "150 K": 0.627, "200 K": 0.727, "250 K": 0.794, "300 K": 0.84, "400 K": 0.894, "500 K": 0.923, "600 K": 0.94}}, "dielectric_response": {"method": "Perturbation theory in r²SCAN+rVV10 by our DFT code, on a shifted 2×2×2 mesh, with the ions' part from the harmonic modes at Γ. One soft mode can dominate that part in a cell.", "known_error": "These weren't themselves checked against measurements. In 356 oxide cells both constants were a median 2% above those of a method in VASP, whose static constant erred by about 25% against measured oxides. That one was 1.6 to 1.8 times too high for five of nine films with much La or Zr, and only 0.4 to 0.6 of the four highest measured constants, those of Nb₂O₅, SrTa₂O₆, LaLuO₃ and a bismuth borate.", "electronic_dielectric_constant": 4.47, "static_dielectric_constant": 16.8, "mean_born_charges_e": {"Ga": 3.06, "In": 3.26, "O": -2.15, "Zn": 2.19}}, "run_times": ["r²SCAN+rVV10 relaxation, perturbation theory with a field and Allen–Feldman sums in our DFT code (100 atoms): 739 s on 16 vCPUs (AMD EPYC)."]}